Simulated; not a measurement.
{"formula": "InGaS3", "space_group": "P6_1", "property": "dielectric response", "method": {"name": "r²SCAN perturbation theory, at 0 K", "program": "dft", "known_error": "In our tests against measurements, in r²SCAN, electronic permittivities of main-group and closed-shell compounds were typically 4% too high (65 crystals), and static ones under 20 were 4% off (85, mostly measured at room temperature)."}, "notes": ["The indices and the reflectance, at normal incidence, hold well below the gap and above the vibrations, and the polarisability is by Clausius and Mossotti's relation. A single permittivity is a mean over directions, and the single index and the reflectance follow from the mean electronic permittivity. The principal indices are listed lowest first, and the birefringence is their spread.", "Tensors have x along a and y in the plane of a and b, and a Born tensor is that of the atom at its site's listed position, with a row for each direction of the field. An element's sites are numbered in the structure's order.", "The listed frequencies are harmonic, at Γ and transverse, with each degenerate set given once. Stability away from Γ wasn't calculated.", "The static permittivity is for a cell that keeps its shape, so it leaves out any part from a piezoelectric strain.", "The remaining notes are on the crystal's structure and ground state.", "The gap in r²SCAN is typically 20 to 30% too narrow, by our tests."], "caution": "Some of these results are doubtful; see the notes after them.", "values": {"static_permittivity": 9.63, "electronic_permittivity": 5.43, "ionic_permittivity": 4.2, "refractive_index": 2.33, "principal_refractive_indices": [2.318, 2.318, 2.353], "birefringence": 0.035, "reflectance_below_the_gap": 0.16, "electronic_polarisability_Å3_per_formula_unit": 17.0, "static_permittivity_tensor": [[8.12, 0, 0], [0, 8.12, 0], [0, 0, 12.7]], "electronic_permittivity_tensor": [[5.37, 0, 0], [0, 5.37, 0], [0, 0, 5.54]], "born_charges_e": [{"site": "In", "mean": 3.12, "tensor": [[2.81, -0.49, -0.56], [0.5, 2.89, 0.06], [-0.44, 0.08, 3.66]]}, {"site": "Ga", "mean": 2.56, "tensor": [[2.52, 0.63, -0.22], [-0.61, 2.57, -0.53], [0.38, -0.58, 2.59]]}, {"site": "S1", "mean": -1.9, "tensor": [[-2.12, 0.47, -0.54], [0.73, -1.44, -0.1], [-0.43, -0.2, -2.15]]}, {"site": "S2", "mean": -1.92, "tensor": [[-2.02, -0.55, 0.09], [-0.53, -1.5, 0.39], [0.08, 0.43, -2.24]]}, {"site": "S3", "mean": -1.86, "tensor": [[-1.15, 0.15, 0.21], [0.1, -2.55, 0.19], [0.22, 0.07, -1.87]]}], "infrared_active_frequencies_cm-1": [39, 44, 54, 76, 86, 102, 104, 116, 141, 146, 162, 180, 188, 211, 235, 249, 277, 277, 283, 286, 303, 310, 327, 341, 361, 363, 368, 377], "permittivity_that_each_adds": [0.0, 0.03, 0.0, 0.03, 0.29, 0.02, 0.14, 0.01, 0.3, 0.02, 0.29, 1.13, 0.02, 0.0, 0.21, 0.07, 0.0, 0.48, 0.02, 0.32, 0.09, 0.05, 0.09, 0.43, 0.04, 0.03, 0.03, 0.08], "other_optical_frequencies_cm-1": [41, 55, 67, 80, 93, 98, 114, 116, 120, 123, 143, 152, 195, 206, 224, 238, 251, 257, 272, 274, 288, 293, 310, 310, 331, 336, 362, 364, 374, 376], "highest_polar_longitudinal_frequency_cm-1": 392}, "structure": {"cell": {"a": 6.777, "c": 18.056}, "sites": [["In", "6a", 0.003, 0.3323, 0], ["Ga", "6a", 0.0152, 0.3319, 0.6387], ["S", "6a", 0.0021, 0.7074, 0.011], ["S", "6a", 0.0295, 0.6596, 0.3523], ["S", "6a", 0.0399, 0.366, 0.1489]], "relaxed_in": "r²SCAN", "starting_structure": "a calculated one from the Materials Cloud three-dimensional crystals database, as copied in the data set Massive Atomic Diversity"}, "ground_state": {"method": "r²SCAN", "program": "dft", "energy_above_hull_meV_per_atom": 0, "magnetic_order": "none"}, "notes_on_the_results": {"notes": ["The k-mesh may be coarse for the vibrations. It wasn't refined further, since a small error in their forces would change the static permittivity by under 4%.", "Of the 4.20 that the ions add to the mean permittivity, 1.13 comes from the vibration at 180 cm⁻¹ (kinetic energy 75% S and 20% In), 0.48 from that at 277 cm⁻¹ (76% S and 15% In) and 0.43 from that at 341 cm⁻¹ (75% S and 24% Ga). The lowest vibration that adds 0.1 or more is at 86 cm⁻¹ (43% Ga, 41% In and 16% S), and adds 0.29. The polar vibrations' mean frequency, weighted by what each adds and taken over inverse squares, is 173 cm⁻¹. That leaves out those under 86 cm⁻¹, which together add only 0.06.", "The lowest optical vibration's kinetic energy is 43% In, 34% S and 22% Ga, and the highest one's 74% S and 26% Ga."]}, "run_times": {"this_property": ["r²SCAN DFPT Γ-point phonons, permittivity and Born charges with their ground state (30 atoms, 32 k-points, further k-points of its own for the field's response): 2.4 min on 16 vCPUs (AMD EPYC)."]}}